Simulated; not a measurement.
{"formula": "Ba2V2O7", "space_group": "C2/m", "property": "electronic permittivity and Born charges", "method": {"name": "HSE06 perturbation theory, with the ions held, on the structure from r²SCAN", "program": "dft", "known_error": "In our tests of HSE06 on 19 crystals without moments, the electronic permittivity was typically 2% from the measured one, and at worst 35% too low."}, "notes": ["The indices and the reflectance, at normal incidence, hold well below the gap and above the vibrations, and the polarisability is by Clausius and Mossotti's relation. A single permittivity is a mean over directions, and the single index and the reflectance follow from the mean electronic permittivity. The principal indices are listed lowest first, and the birefringence is their spread.", "Tensors have x along a and y in the plane of a and b, and a Born tensor is that of the atom at its site's listed position, with a row for each direction of the field. An element's sites are numbered in the structure's order.", "The structure's stability wasn't tested in HSE06.", "The remaining notes are on the crystal's structure and ground state.", "In our tests on thirteen oxides of pentavalent V, the gap in r²SCAN was from 13% narrower than the measured one to 30% wider, and more often wider."], "caution": "The crystal's structure or ground state is in some doubt; see the notes after the results.", "values": {"electronic_permittivity": 3.17, "refractive_index": 1.78, "principal_refractive_indices": [1.767, 1.773, 1.799], "birefringence": 0.032, "reflectance_below_the_gap": 0.079, "electronic_polarisability_Å3_per_formula_unit": 20.2, "electronic_permittivity_tensor": [[3.22, 0, 0.04], [0, 3.14, 0], [0.04, 0, 3.14]], "born_charges_e": [{"site": "Ba", "mean": 2.94, "tensor": [[2.98, 0, 0.16], [0, 3.02, 0], [0.22, 0, 2.82]]}, {"site": "V", "mean": 4.03, "tensor": [[4.37, 0, -0.02], [0, 3.79, 0], [-0.12, 0, 3.92]]}, {"site": "O1", "mean": -2.28, "tensor": [[-5.39, 0, 1.0], [0, -0.64, 0], [1.07, 0, -0.82]]}, {"site": "O2", "mean": -1.95, "tensor": [[-1.71, 0, -1.35], [0, -1.16, 0], [-1.33, 0, -2.97]]}, {"site": "O3", "mean": -1.94, "tensor": [[-1.47, -0.41, 0.35], [-0.28, -2.66, 1.34], [0.35, 1.39, -1.69]]}]}, "structure": {"cell": {"a": 8.005, "b": 10.128, "c": 5.053, "beta": 99.84}, "sites": [["Ba", "4g", 0, 0.2951, 0], ["V", "4i", 0.2138, 0, 0.43], ["O", "2c", 0, 0, 0.5], ["O", "4i", 0.3537, 0, 0.7186], ["O", "8j", 0.2426, 0.1368, 0.2519]], "relaxed_in": "r²SCAN", "starting_structure": "a calculated one from the Alexandria database"}, "ground_state": {"method": "r²SCAN", "program": "dft", "energy_above_hull_meV_per_atom": 64, "magnetic_order": "none"}, "notes_on_the_results": {"notes": ["The remaining notes are on the crystal's structure and ground state.", "The crystal lies 64 meV per atom above another structure of this formula, one from the Materials Project in space group P-1."]}, "run_times": {"this_property": ["HSE06 single point (11 atoms, 12 k-points): 9 s on 16 vCPUs (Intel Xeon).", "HSE06 DFPT permittivity and Born charges with their ground state (11 atoms, 12 k-points, further k-points of its own for the field's response): 35 s on 16 vCPUs (AMD EPYC).", "Together these used 12 vCPU-minutes."]}}